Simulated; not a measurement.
{"formula": "TiSi2", "space_group": "P6_222", "property": "plasma frequency and Fermi velocity", "method": {"name": "r²SCAN", "program": "The DFT code and BoltzTraP2 26.3.1", "known_error": "In our tests on 28 metals, its plasma frequencies missed the measured ones by 13% in the median and were mostly too high, most of all in the magnets Fe and FeSn, at 1.7 and 2.6 times the measured."}, "notes": ["BoltzTraP2 interpolated the bands from 144 irreducible k-points. The sums over the Fermi surface are at 300 K, without spin–orbit coupling. The plasma frequency is Drude's, unscreened. All electrons are taken to have one mean free path λ, which isn't calculated. Correlations that make electrons heavier are left out."], "values": {"plasma_frequency_eV": 5.02, "rms_fermi_velocity_1e5_m_per_s": 5.84, "resistivity_times_mean_free_path_1e-16_ohm_m2": 11.9, "lowest_plasma_frequency_eV": 4.38, "highest_plasma_frequency_eV": 5.31, "resistivity_times_mean_free_path_along_best_axis_1e-16_ohm_m2": 10.5, "resistivity_times_mean_free_path_along_worst_axis_1e-16_ohm_m2": 16.4}, "measured": ["Measured on TiSi2 (Fddd): plasma energy 4.2 eV (Drude fit to optical constants).", "Measured on TiSi2 (Fddd): plasma energy 4.2 eV (optical)."], "structure": {"cell": {"a": 4.707, "c": 6.559}, "sites": [["Ti", "3c", 0.5, 0, 0], ["Si", "6i", 0.1616, 0.3232, 0]], "relaxed_in": "r²SCAN", "starting_structure": "a calculated one from the Materials Cloud three-dimensional crystals database, as copied in the data set Massive Atomic Diversity"}, "ground_state": {"method": "r²SCAN", "program": "dft", "energy_above_hull_meV_per_atom": 38, "magnetic_order": "none"}, "notes_on_the_results": {"notes": ["The plasma frequency is 5.31 eV in the ab plane and 4.38 along c, with a root mean square of 5.02.", "The resistivity times λ is 10.5 × 10⁻¹⁶ Ω m² in the ab plane and 16.4 along c, with a harmonic mean of 11.9.", "The remaining notes are on the crystal's structure and ground state.", "The crystal lies 38 meV per atom above another structure of this formula, one from the Materials Project in space group Cmcm."]}, "run_times": {"this_property": ["r²SCAN single point with band energies, 2 runs (9 atoms, 486 k-points): 16 s (bands at 56 k-points) and 34 s (bands at 144 k-points) on 4 vCPUs (Intel Xeon).", "r²SCAN single point with band energies (9 atoms, 486 k-points, bands at 320 k-points): 7 s on 16 vCPUs (AMD EPYC).", "BoltzTraP2, band interpolation and Boltzmann transport, 2 runs (9 atoms, 5 bands): 6 s (56 irreducible k-points) and 7 s (144 irreducible k-points) on 4 vCPUs (Intel Xeon).", "Together these used 6.1 vCPU-minutes."]}}